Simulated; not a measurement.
{"formula": "SrCoPdAs2", "space_group": "I-4m2", "property": "magnetic moments under pressure", "method": {"name": "r²SCAN, from cells of slightly less and more volume with the shape and atoms relaxed, at 0 K", "program": "dft", "known_error": "In our tests of r²SCAN on three strongly magnetic metals, the net moment's fall with pressure was within 12% of the measured one in two of them, but three times too small in YFe₂, and in 29 crystals whose d ln m/d ln V was 1 or more, another meta-GGA found no magnetic order in half, and typically differed by a factor of two in the rest."}, "notes": ["The remaining notes are on the crystal's structure and ground state.", "r²SCAN puts the magnetic metals Cr, Fe and Co too low in energy beside many of their compounds, so one that has been made can seem unstable, most of all where that element is among its competing phases.", "r²SCAN can give a metal moments that are too large, or that the real one lacks, and can choose the wrong order."], "caution": "The crystal's structure or ground state is in some doubt; see the notes after the results.", "values": {"log_moment_slope_with_log_volume": 0.68, "hydrostatic_bulk_modulus_GPa": 63.6}, "structure": {"cell": {"a": 4.129, "c": 11.53}, "sites": [["Sr", "2a", 0, 0, 0], ["Co", "2c", 0, 0.5, 0.25], ["Pd", "2d", 0, 0.5, 0.75], ["As", "4e", 0, 0, 0.3658]], "relaxed_in": "r²SCAN", "starting_structure": "a calculated one from the Alexandria database"}, "ground_state": {"method": "r²SCAN", "program": "dft", "energy_above_hull_meV_per_atom": 63, "magnetic_order": "antiferromagnetic"}, "notes_on_the_results": {"notes": ["With 2% less and more volume (steps of 0.02 in ln V), and the shape and atoms relaxed, in the same magnetic order, the pressure changes by +1.30 and −1.24 GPa, which is a bulk modulus of 63.6 GPa. Each 1% of volume changes a by 0.15% and c by 0.70%.", "The integral of the spin density's size, which is 0.42 μB per atom, changes by −1.40% when squeezed and by +1.34% when stretched, so d ln m/d ln V is 0.68.", "The remaining notes are on the crystal's structure and ground state.", "Against the structure on which the magnetic orders were first compared, the lowest one's relaxation strains the crystal by up to 3.3%."]}, "run_times": {"this_property": ["r²SCAN relaxation in a fixed cell, 8 runs (10 atoms, 560 k-points, spin-polarised): from 42 s to 55 s (both of those: 2 steps) on 16 vCPUs (Intel Xeon), summing to 6.5 min."]}}